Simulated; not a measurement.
{"formula": "Ba2OI", "space_group": "Cmce", "property": "Bader charges", "method": {"name": "r²SCAN+rVV10, with Bader's analysis of the density", "program": "our DFT code", "known_error": "In our tests on over 100 crystals, our DFT code's and VASP's mean charges of an element differed by 0.01 e in the median, and by about 0.3 e at most, in perchlorates, where our DFT code's match a calculation with all the electrons."}, "notes": ["Sites are numbered by element in the order of the structure's list, and are given only where an element's atoms differ by 0.05 e or more.", "A Bader charge is not an oxidation state: in a salt it's usually smaller, and in an alloy it also counts how the atoms share the space.", "Our own script averages the atoms' charges, and gives any maximum of the density on a bond between two like atoms of a non-metal or metalloid to those atoms.", "The values leave out spin–orbit coupling.", "The remaining notes are on the crystal's structure and ground state.", "Without a U, r²SCAN+rVV10 can turn an insulating oxide or halide with moments into a metal.", "r²SCAN+rVV10 can give a metal moments that are too large, or that the real one lacks, and can choose the wrong order."], "caution": "Some of these results are doubtful; see the notes after them.", "values": {"mean_charges_e": null}, "structure": {"cell": {"a": 8.451, "b": 17.422, "c": 8.355}, "sites": [["Ba", "8e", 0.25, 0.1288, 0.25], ["Ba", "8f", 0, 0.0739, 0.6613], ["O", "8f", 0, 0.067, 0.3614], ["I", "8f", 0, 0.2234, 0.9626]], "relaxed_in": "r²SCAN+rVV10", "starting_structure": "a calculated one from the Alexandria database"}, "ground_state": {"method": "r²SCAN+rVV10", "program": "our DFT code", "energy_above_hull_meV_per_atom": 77, "magnetic_order": "ferromagnetic", "kind_of_order_is_decided_in_this_method": false}, "notes_on_the_results": {"notes": ["A run for this analysis departs from the ground state's: a moment differs by 0.60 μB. So one of the two isn't converged, or they are in different states. For that reason its figures, which follow, don't count as the crystal's values.", "Bader charges, in e, as each element's mean: Ba +1.16, O −1.48 and I −0.84.", "Where an element's atoms differ, their charges by site are: Ba1 +1.42 and Ba2 +0.91.", "The atoms' regions have mean volumes, in Å³, of: Ba 40.1, O 19.4 and I 54.1.", "The remaining notes are on the crystal's structure and ground state.", "The magnetic order is undecided, since a rougher run with opposed spins, which are slight within the atomic spheres, ended near or below parallel spins and wasn't followed up."]}, "run_times": {"this_property": ["Our DFT code, r²SCAN+rVV10 single point with Bader charges, 2 runs (16 atoms, 144 k-points, spin-polarised): 2.1 to 2.6 min each on 16 vCPUs (Intel Xeon)."]}}